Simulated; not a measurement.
{"formula": "Er4Os7Ge6", "space_group": "Im-3m", "property": "plasma frequency and Fermi velocity", "method": {"name": "r²SCAN", "program": "Our DFT code and BoltzTraP2 26.3.1", "known_error": "In our tests on 28 metals, its plasma frequencies missed the measured ones by 13% in the median and were mostly too high, most of all in the magnets Fe and FeSn, at 1.7 and 2.6 times the measured."}, "notes": ["BoltzTraP2 interpolated the bands from 511 irreducible k-points. The sums over the Fermi surface are at 300 K, without spin–orbit coupling. The plasma frequency is Drude's, unscreened. All electrons are taken to have one mean free path λ, which isn't calculated. Correlations that make electrons heavier are left out.", "The remaining notes are on the crystal's structure and ground state.", "Er is calculated as trivalent, with its 4f electrons held in the core, so their moment and levels are left out. Its PAW file is pslibrary's, regenerated with an added f projector that was set by agreement with VASP.", "The ground state's values with spin–orbit coupling are our DFT code's without it, plus the changes that VASP finds in r²SCAN, since our DFT code can't add it with our PAW files that hold 4f electrons in the core."], "caution": "The crystal's structure or ground state is in some doubt; see the notes after the results.", "values": {"plasma_frequency_eV": 2.58, "rms_fermi_velocity_1e5_m_per_s": 2.33, "resistivity_times_mean_free_path_1e-16_ohm_m2": 19.1}, "structure": {"cell": {"a": 8.288}, "sites": [["Er", "8c", 0.25, 0.25, 0.25], ["Os", "2a", 0, 0, 0], ["Os", "12d", 0.25, 0, 0.5], ["Ge", "12e", 0.3115, 0, 0]], "relaxed_in": "r²SCAN", "starting_structure": "a calculated one from the Materials Project"}, "ground_state": {"method": "r²SCAN", "program": "our DFT code", "energy_above_hull_meV_per_atom": 16, "magnetic_order_without_4f_moments": "none"}, "notes_on_the_results": {"notes": ["On their own k-mesh, these sums have 0.79 states per eV and atom at the Fermi level.", "The remaining notes are on the crystal's structure and ground state.", "Spin–orbit coupling takes the ground state's density of states at the Fermi level from 0.88 to 0.68 per eV per atom. So large a change may come from a sharp peak, and is then unreliable."]}, "run_times": {"this_property": ["Our DFT code, r²SCAN single point with band energies (17 atoms, 6×6×6 k-mesh, bands at 20 k-points): 21 s on 4 vCPUs (AMD EPYC).", "Our DFT code, r²SCAN single point with band energies, 8 runs (17 atoms, 6×6×6 k-mesh): from 9 s (bands at 35 k-points) to 50 s (bands at 511 k-points) on 16 vCPUs, summing to 4.7 min.", "BoltzTraP2, band interpolation and Boltzmann transport, 5 runs (17 atoms, 11 bands): from 4 s (20 irreducible k-points) to 13 s (511 irreducible k-points) on 4 vCPUs (AMD EPYC), summing to 32 s.", "Together these used 78 vCPU-minutes."]}}